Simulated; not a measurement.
{"formula": "Mg3Ir4Sn", "space_group": "Pmmm", "property": "plasma frequency and Fermi velocity", "method": {"name": "r²SCAN", "program": "The DFT code and BoltzTraP2 26.3.1", "known_error": "In our tests on 28 metals, its plasma frequencies missed the measured ones by 13% in the median and were mostly too high, most of all in the magnets Fe and FeSn, at 1.7 and 2.6 times the measured."}, "notes": ["BoltzTraP2 interpolated the bands from 704 irreducible k-points. The sums over the Fermi surface are at 300 K, without spin–orbit coupling. The plasma frequency is Drude's, unscreened. All electrons are taken to have one mean free path λ, which isn't calculated. Correlations that make electrons heavier are left out."], "structure": {"cell": {"a": 3.139, "b": 4.413, "c": 8.806}, "sites": [["Mg", "1a", 0, 0, 0], ["Mg", "2r", 0, 0.5, 0.2424], ["Ir", "1f", 0.5, 0.5, 0], ["Ir", "1h", 0.5, 0.5, 0.5], ["Ir", "2s", 0.5, 0, 0.251], ["Sn", "1c", 0, 0, 0.5]], "relaxed_in": "r²SCAN", "starting_structure": "a calculated one from the Alexandria database"}, "values": {"plasma_frequency_eV": 6.24, "rms_fermi_velocity_1e5_m_per_s": 9.2, "resistivity_times_mean_free_path_1e-16_ohm_m2": 12.0, "lowest_plasma_frequency_eV": 5.98, "highest_plasma_frequency_eV": 6.59, "resistivity_times_mean_free_path_along_best_axis_1e-16_ohm_m2": 10.3, "resistivity_times_mean_free_path_along_worst_axis_1e-16_ohm_m2": 13.2}, "ground_state": {"method": "r²SCAN", "program": "dft", "energy_above_hull_meV_per_atom": 49, "magnetic_order": "none"}, "notes_on_the_results": {"notes": ["The plasma frequency is 6.59 eV along a, 6.12 along c and 5.98 along b, with a root mean square of 6.24. On their own k-mesh, these sums have 0.27 states per eV and atom at the Fermi level.", "The resistivity times λ is 10.3 × 10⁻¹⁶ Ω m² along a, 13.0 along c and 13.2 along b, with a harmonic mean of 12.0."]}, "run_times": {"this_property": ["r²SCAN single point with band energies (8 atoms, 378 k-points, bands at 115 k-points): 25 s on 4 vCPUs (AMD EPYC).", "r²SCAN single point with band energies, 4 runs (8 atoms, 378 k-points): from 8 s (bands at 320 k-points) to 15 s (bands at 704 k-points) on 16 vCPUs (AMD EPYC), summing to 50 s.", "BoltzTraP2, band interpolation and Boltzmann transport, 3 runs (8 atoms, 6 bands): from 13 s (115 irreducible k-points) to 20 s (704 irreducible k-points) on 4 vCPUs (AMD EPYC), summing to 50 s.", "Together these used 18 vCPU-minutes."]}}